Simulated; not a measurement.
{"formula": "Tl2Ce2PaS6", "space_group": "C2/m", "property": "band gap", "method": {"name": "HSE06, without phonons or spin–orbit coupling", "program": "dft", "known_error": "We have no test on such magnets, and in our tests on four magnetic dioxides of actinides HSE06 missed the measured gap by 0.3 eV on average."}, "notes": ["The least direct gap is taken within one spin.", "Spin–orbit coupling, which is left out, may narrow this gap.", "In our tests on 202 insulators with thallium, it took 0.15 eV off the gap in the median, and up to 1.0.", "HSE06 with spin–orbit coupling isn't set up here for magnets.", "Coordinates of k are in the reciprocal axes of the conventional cell.", "The remaining notes are on the crystal's structure and ground state.", "Few compounds of Pa have been made, so a missing competing phase is likelier than usual.", "r²SCAN leaves the 4f electron of trivalent Ce at the Fermi level, which can make an insulator a metal. A partly filled 4f shell has several states in r²SCAN, and a calculation can end in one that is up to 0.1 eV per atom above the lowest.", "A partly filled 5f shell has several states in r²SCAN, and a calculation can end in one that is up to 0.1 eV per atom above the lowest, with another gap and another ranking of the magnetic orders.", "r²SCAN puts the filled 5f levels of protactinium too high and the empty ones too low, so the real gap may be much wider than r²SCAN's.", "The ground state's two gaps alone don't show whether spin–orbit coupling has inverted the bands.", "r²SCAN+rVV10 can choose the wrong magnetic order, or give one to a crystal that really has none."], "caution": "The crystal's structure or ground state is in some doubt; see the notes after the results.", "values": {"band_gap_eV": 2.07, "gap_type": "indirect, but nearly direct", "valence_top_at": "zone-boundary point k = (0, 0, 0.5)", "conduction_bottom_at": "zone-boundary point k = (0, 1, 0)", "least_direct_gap_eV": 2.1, "least_direct_gap_at": "zone-boundary point k = (0, 1, 0)", "band_gap_with_spin_orbit_eV": null}, "structure": {"cell": {"a": 7.221, "b": 12.455, "c": 7.737, "beta": 108.28}, "sites": [["Tl", "4g", 0, 0.1689, 0], ["Ce", "4h", 0, 0.3343, 0.5], ["Pa", "2c", 0, 0, 0.5], ["S", "4i", 0.2484, 0, 0.2963], ["S", "8j", 0.2262, 0.1615, 0.6997]], "relaxed_in": "r²SCAN+rVV10", "starting_structure": "a calculated one from the Alexandria database"}, "ground_state": {"method": "r²SCAN+rVV10", "program": "dft", "energy_above_hull_meV_per_atom": 71, "band_gap_eV": 0.48, "band_gap_with_spin_orbit_eV": 0.3, "magnetic_order": "ferromagnetic", "kind_of_order_is_decided_in_this_method": false}, "notes_on_the_results": {"notes": ["Both edges belong to the majority spin.", "The remaining notes are on the crystal's structure and ground state.", "The ground state's moments on protactinium are the spins alone, without the orbital moments that spin–orbit coupling brings. The real moments on protactinium, and their order, may be quite different, or they may vanish.", "The magnetic order is undecided, since the lowest states are too close to rank with confidence."]}, "run_times": {"this_property": ["HSE06 single point with band energies, 2 runs (11 atoms, 3×3×3 k-mesh, bands at 6 k-points, spin-polarised): 6.8 to 7.8 min each on 16 vCPUs (Intel Xeon).", "PBEsol+U single point, 2 runs (11 atoms, 8 k-points, spin-polarised): 27 s to 3.0 min each on 4 vCPUs (Intel Xeon).", "PBEsol+U search for the lowest filling of the orbitals (11 atoms, 8 k-points, spin-polarised, light settings): 53 s on 4 vCPUs (Intel Xeon).", "Together these used 4.2 vCPU-hours."]}}